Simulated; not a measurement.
{"material": "β-Al₀.₇₅Ga₁.₂₅O₃/β-AlGaO₃ on β-Ga₂O₃(001)", "family": "junctions of β-Ga₂O₃'s alloys", "design": {"substrate": "beta-Ga2O3", "face": "001", "first": "beta-Al0.75Ga1.25O3", "second": "beta-AlGaO3"}, "junction": "β-Al₀.₇₅Ga₁.₂₅O₃/β-AlGaO₃ on β-Ga₂O₃(001)", "structure": "β-gallia", "substrate": "β-Ga₂O₃", "face": "(001)", "method": {"program": "dft", "version": "0.2.0 for most permittivities and relaxations of superlattices", "settings": "PAW at 520 eV. Each layer is relaxed in r²SCAN as a strained bulk crystal. Its band edges are those of a dielectric-dependent hybrid, which is PBE0 with its share of exact exchange set once to the inverse of the layer's electronic permittivity in r²SCAN. r²SCAN adds the shifts from a finer k-mesh and from spin–orbit coupling. The potentials at the atoms of an r²SCAN superlattice line up the two layers, whose middles are held while the interfaces relax, and the barriers are the mean of its two interfaces'."}, "check_against_measurements": {"summary": "The barrier for electrons was compared with 10 measured junctions of β-(Al,Ga)₂O₃ on β-Ga₂O₃ (Bhuiyan et al., 2020, 2021 and 2023; Wakabayashi et al., 2018), each a valence offset from photoemission plus measured gaps, with up to 52% Al, which was rounded to eighths. Its mean error was 0.07 eV in a value and 0.12 eV in a change between two junctions, but nine of the ten come from one laboratory and are uncertain by 0.15 to 0.2 eV, and four are on (100), which isn't offered here since its calculated value depends by up to 0.2 eV on where the alloy's cell is cut. The barrier for holes, on which the type of alignment rests, failed its check, and the face's effect, alloys with In or more Al, other substrates and the gaps are unchecked.", "properties": {"barrier for electrons": {"bar": "met", "least_change_taken_as_resolved": "0.2 eV"}}, "failed": {"barrier for holes": "an error in a change of 0.133 eV, against a bar of 0.06 and 0.125 for predicting no change"}}, "warnings": "An alloy is one small ordered cell, the interfaces are undoped, and the atoms don't vibrate. Whether a layer could be grown, or would relax its strain, separate or take another structure, is untested.", "definitions": "The barrier for electrons is the second layer's conduction edge less the first's, and that for holes is the first's valence edge less the second's. Of the four methods, the last is the result, and the only one that the check against measurements speaks of. The substrate only sets the lattice in the plane. Strain is positive under tension, against a lattice that in an alloy is interpolated linearly between calculated ones.", "barriers_from_the_first_layer_into_the_second_eV": {"r²SCAN": {"electrons": 0.238, "holes": -0.001}, "HSE06": {"electrons": 0.225, "holes": 0.007}, "dielectric-dependent hybrid": {"electrons": 0.261, "holes": 0.069}, "that hybrid with spin–orbit coupling": {"electrons": 0.261, "holes": 0.069}}, "calculated_alignment": "between straddling and staggered, as one barrier is under 0.1 eV", "layers": [{"material": "β-Al₀.₇₅Ga₁.₂₅O₃", "is_an_ordered_model_of_an_alloy": true, "strains_along_the_cell_vectors_in_the_plane_percent": [1.39, 1.6], "principal_strains_in_the_plane_percent": [1.39, 1.6], "strain_along_the_growth_percent": -0.91, "mean_bonds_A": {"Al–O": 1.951, "Ga–O": 2.001, "Ga–O in tetrahedra": 1.852}, "electronic_permittivity_r2scan": 3.47, "share_of_exact_exchange": 0.288, "orbitals_of_the_edges_r2scan": {"valence": {"O 2p": 0.985, "Ga 3d": 0.01}, "conduction": {"O 2s": 0.305, "O 2p": 0.051, "Al 3s": 0.136, "Ga 4s": 0.499, "Ga 4p": 0.007}}, "gap_eV": {"r²SCAN": 3.466, "HSE06": 4.593, "dielectric-dependent hybrid": 5.713, "that hybrid with spin–orbit coupling": 5.714}, "structure_before_relaxing_A": {"symbols": ["O", "O", "O", "O", "O", "O", "O", "O", "O", "O", "O", "O", "Al", "Al", "Al", "Ga", "Ga", "Ga", "Ga", "Ga"], "cell": [[12.254, 0.0, 0.0], [0.0, 3.039, 0.0], [-1.366191, 0.0, 5.520521]], "positions": [[1.871629, 0.0, 0.607257], [7.998629, 1.5195, 0.607257], [5.726873, 0.0, 1.418774], [11.853873, 1.5195, 1.418774], [9.537033, 0.0, 2.412468], [3.410033, 1.5195, 2.412468], [1.350777, 0.0, 3.108053], [7.477777, 1.5195, 3.108053], [5.160936, 0.0, 4.101747], [-0.966064, 1.5195, 4.101747], [9.01618, 0.0, 4.913264], [2.88918, 1.5195, 4.913264], [7.658656, 0.0, 1.733444], [1.531656, 1.5195, 1.733444], [3.229153, 0.0, 3.787077], [9.356153, 1.5195, 3.787077], [10.871071, 0.0, 1.131707], [4.744071, 1.5195, 1.131707], [0.016738, 0.0, 4.388814], [6.143738, 1.5195, 4.388814]]}, "structure_after_relaxing_A": {"symbols": ["O", "O", "O", "O", "O", "O", "O", "O", "O", "O", "O", "O", "Al", "Al", "Al", "Ga", "Ga", "Ga", "Ga", "Ga"], "cell": [[12.254, 0.0, 0.0], [0.0, 3.039, 0.0], [-1.423292, 0.0, 5.519195]], "positions": [[1.825313, -0.0, 0.659228], [7.900598, 1.5195, 0.622212], [5.755457, 0.0, 1.426624], [11.926111, 1.5195, 1.457805], [9.458773, -0.0, 2.363012], [3.350921, 1.5195, 2.402538], [1.378149, 0.0, 3.118482], [7.427922, 1.5195, 3.07997], [5.038963, -0.0, 4.065921], [-1.004961, 1.5195, 4.092087], [8.993868, 0.0, 4.934544], [2.890735, 1.5195, 4.872104], [7.610368, -0.0, 1.720552], [1.530767, 1.5195, 1.757327], [3.196679, 0.0, 3.770167], [9.319588, 1.5195, 3.781582], [10.911313, 0.0, 1.178466], [4.745164, 1.5195, 1.137482], [-0.000288, 0.0, 4.392898], [6.051638, 1.5195, 4.358943]]}}, {"material": "β-AlGaO₃", "is_an_ordered_model_of_an_alloy": true, "strains_along_the_cell_vectors_in_the_plane_percent": [1.85, 2.19], "principal_strains_in_the_plane_percent": [1.85, 2.19], "strain_along_the_growth_percent": -1.2, "mean_bonds_A": {"Al–O": 1.953, "Ga–O in tetrahedra": 1.854}, "electronic_permittivity_r2scan": 3.37, "share_of_exact_exchange": 0.297, "orbitals_of_the_edges_r2scan": {"valence": {"O 2p": 0.987, "Ga 3d": 0.01}, "conduction": {"O 2s": 0.306, "O 2p": 0.055, "Al 3s": 0.208, "Ga 4s": 0.427}}, "gap_eV": {"r²SCAN": 3.703, "HSE06": 4.825, "dielectric-dependent hybrid": 6.044, "that hybrid with spin–orbit coupling": 6.044}, "structure_before_relaxing_A": {"symbols": ["O", "O", "O", "O", "O", "O", "O", "O", "O", "O", "O", "O", "Al", "Al", "Al", "Al", "Ga", "Ga", "Ga", "Ga"], "cell": [[12.254, 0.0, 0.0], [0.0, 3.039, 0.0], [-1.359069, 0.0, 5.479847]], "positions": [[1.872412, 0.0, 0.602783], [7.999412, 1.5195, 0.602783], [5.728703, 0.0, 1.408321], [11.855703, 1.5195, 1.408321], [9.540145, 0.0, 2.394693], [3.413145, 1.5195, 2.394693], [1.354786, 0.0, 3.085154], [7.481786, 1.5195, 3.085154], [5.166228, 0.0, 4.071526], [-0.960772, 1.5195, 4.071526], [9.022519, 0.0, 4.877064], [2.895519, 1.5195, 4.877064], [7.660892, 0.0, 1.720672], [1.533892, 1.5195, 1.720672], [3.234039, 0.0, 3.759175], [9.361039, 1.5195, 3.759175], [10.872531, 0.0, 1.123369], [4.745531, 1.5195, 1.123369], [0.0224, 0.0, 4.356478], [6.1494, 1.5195, 4.356478]]}, "structure_after_relaxing_A": {"symbols": ["O", "O", "O", "O", "O", "O", "O", "O", "O", "O", "O", "O", "Al", "Al", "Al", "Al", "Ga", "Ga", "Ga", "Ga"], "cell": [[12.254, 0.0, 0.0], [0.0, 3.039, 0.0], [-1.439284, 0.0, 5.479322]], "positions": [[1.796307, -0.0, 0.633096], [7.923307, 1.5195, 0.633096], [5.776248, -0.0, 1.439448], [11.903248, 1.5195, 1.439448], [9.463234, 0.0, 2.381078], [3.336234, 1.5195, 2.381078], [1.351483, -0.0, 3.098244], [7.478483, 1.5195, 3.098244], [5.038468, -0.0, 4.039874], [-1.088532, 1.5195, 4.039874], [9.01841, 0.0, 4.846226], [2.89141, 1.5195, 4.846226], [7.634538, -0.0, 1.730602], [1.507538, 1.5195, 1.730602], [3.180178, 0.0, 3.74872], [9.307178, 1.5195, 3.74872], [10.885902, -0.0, 1.147825], [4.758902, 1.5195, 1.147825], [-0.071186, 0.0, 4.331497], [6.055814, 1.5195, 4.331497]]}}], "superlattice": {"thicknesses_A": {"β-Al₀.₇₅Ga₁.₂₅O₃": 13.8, "β-AlGaO₃": 13.7}, "atoms_held": [1, 4, 7, 10, 13, 16, 19, 21, 23, 25, 26, 28, 31, 34, 37, 39, 41, 44, 46, 48, 51, 53, 54, 56, 58, 60, 63, 66, 69, 72, 75, 78, 80, 82, 85, 88, 91, 93, 95, 98], "structure_before_relaxing_A": {"symbols": ["O", "O", "O", "O", "O", "O", "O", "O", "O", "O", "O", "O", "O", "O", "O", "O", "O", "O", "O", "O", "O", "O", "O", "O", "O", "O", "O", "O", "O", "O", "Al", "Al", "Al", "Al", "Al", "Al", "Al", "Al", "Ga", "Ga", "Ga", "Ga", "Ga", "Ga", "Ga", "Ga", "Ga", "Ga", "Ga", "Ga", "O", "O", "O", "O", "O", "O", "O", "O", "O", "O", "O", "O", "O", "O", "O", "O", "O", "O", "O", "O", "O", "O", "O", "O", "O", "O", "O", "O", "O", "O", "Al", "Al", "Al", "Al", "Al", "Al", "Al", "Al", "Al", "Al", "Ga", "Ga", "Ga", "Ga", "Ga", "Ga", "Ga", "Ga", "Ga", "Ga"], "cell": [[12.254, 0.0, 0.0], [0.0, 3.039, 0.0], [5.09756, 0.0, 27.496292]], "positions": [[1.825313, 0.0, 0.659228], [12.656021, 0.0, 6.178423], [11.232729, 0.0, 11.697618], [7.900598, 1.5195, 0.622212], [6.477306, 1.5195, 6.141407], [5.054014, 1.5195, 11.660602], [5.755457, 0.0, 1.426624], [4.332165, 0.0, 6.945819], [2.908873, 0.0, 12.465014], [11.926111, 1.5195, 1.457805], [10.502819, 1.5195, 6.977], [9.079527, 1.5195, 12.496195], [9.458773, 0.0, 2.363012], [8.035481, 0.0, 7.882207], [6.612189, 0.0, 13.401402], [3.350921, 1.5195, 2.402538], [1.927629, 1.5195, 7.921733], [12.758337, 1.5195, 13.440928], [1.378149, 0.0, 3.118482], [12.208857, 0.0, 8.637677], [7.427922, 1.5195, 3.07997], [6.00463, 1.5195, 8.599165], [5.038963, 0.0, 4.065921], [3.615671, 0.0, 9.585116], [11.249039, 1.5195, 4.092087], [9.825747, 1.5195, 9.611282], [8.993868, 0.0, 4.934544], [7.570576, 0.0, 10.453739], [2.890735, 1.5195, 4.872104], [13.721443, 1.5195, 10.391299], [7.610368, 0.0, 1.720552], [6.187076, 0.0, 7.239747], [4.763784, 0.0, 12.758942], [1.530767, 1.5195, 1.757327], [12.361475, 1.5195, 7.276522], [10.938183, 1.5195, 12.795717], [3.196679, 0.0, 3.770167], [1.773387, 0.0, 9.289362], [9.319588, 1.5195, 3.781582], [7.896296, 1.5195, 9.300777], [10.911313, 0.0, 1.178466], [9.488021, 0.0, 6.697661], [8.064729, 0.0, 12.216856], [4.745164, 1.5195, 1.137482], [3.321872, 1.5195, 6.656677], [14.15258, 1.5195, 12.175872], [12.253712, 0.0, 4.392898], [10.83042, 0.0, 9.912093], [6.051638, 1.5195, 4.358943], [4.628346, 1.5195, 9.878138], [9.772435, 0.0, 17.170744], [8.333151, 0.0, 22.650066], [3.645435, 1.5195, 17.170744], [14.460151, 1.5195, 22.650066], [13.752376, 0.0, 17.977096], [12.313092, 0.0, 23.456418], [7.625376, 1.5195, 17.977096], [6.186092, 1.5195, 23.456418], [5.185362, 0.0, 18.918726], [16.000078, 0.0, 24.398048], [11.312362, 1.5195, 18.918726], [9.873078, 1.5195, 24.398048], [10.766895, 0.0, 14.15657], [9.327611, 0.0, 19.635892], [7.888327, 0.0, 25.115214], [4.639895, 1.5195, 14.15657], [15.454611, 1.5195, 19.635892], [14.015327, 1.5195, 25.115214], [14.45388, 0.0, 15.0982], [13.014596, 0.0, 20.577523], [11.575312, 0.0, 26.056845], [8.32688, 1.5195, 15.0982], [6.887596, 1.5195, 20.577523], [5.448312, 1.5195, 26.056845], [6.179822, 0.0, 15.904553], [4.740538, 0.0, 21.383875], [15.555254, 0.0, 26.863196], [12.306822, 1.5195, 15.904553], [10.867538, 1.5195, 21.383875], [9.428254, 1.5195, 26.863196], [15.610666, 0.0, 18.26825], [14.171382, 0.0, 23.747572], [9.483666, 1.5195, 18.26825], [8.044382, 1.5195, 23.747572], [12.59559, 0.0, 14.807046], [11.156306, 0.0, 20.286368], [9.717022, 0.0, 25.76569], [6.46859, 1.5195, 14.807046], [5.029306, 1.5195, 20.286368], [15.844022, 1.5195, 25.76569], [6.60803, 0.0, 17.685474], [5.168746, 0.0, 23.164795], [12.73503, 1.5195, 17.685474], [11.295746, 1.5195, 23.164795], [9.344226, 0.0, 15.389823], [7.904942, 0.0, 20.869146], [6.465658, 0.0, 26.348468], [3.217226, 1.5195, 15.389823], [14.031942, 1.5195, 20.869146], [12.592658, 1.5195, 26.348468]]}, "structure_after_relaxing_A": {"symbols": ["O", "O", "O", "O", "O", "O", "O", "O", "O", "O", "O", "O", "O", "O", "O", "O", "O", "O", "O", "O", "O", "O", "O", "O", "O", "O", "O", "O", "O", "O", "Al", "Al", "Al", "Al", "Al", "Al", "Al", "Al", "Ga", "Ga", "Ga", "Ga", "Ga", "Ga", "Ga", "Ga", "Ga", "Ga", "Ga", "Ga", "O", "O", "O", "O", "O", "O", "O", "O", "O", "O", "O", "O", "O", "O", "O", "O", "O", "O", "O", "O", "O", "O", "O", "O", "O", "O", "O", "O", "O", "O", "Al", "Al", "Al", "Al", "Al", "Al", "Al", "Al", "Al", "Al", "Ga", "Ga", "Ga", "Ga", "Ga", "Ga", "Ga", "Ga", "Ga", "Ga"], "cell": [[12.254, 0.0, 0.0], [0.0, 3.039, 0.0], [5.09756, 0.0, 27.496292]], "positions": [[1.801606, -0.0, 0.647682], [12.656021, 0.0, 6.178423], [11.228658, -0.0, 11.696574], [7.913621, 1.5195, 0.632422], [6.477306, 1.5195, 6.141407], [5.063985, 1.5195, 11.665212], [5.762753, -0.0, 1.435061], [4.332165, 0.0, 6.945819], [2.924341, -0.0, 12.475861], [11.911774, 1.5195, 1.457192], [10.502819, 1.5195, 6.977], [9.072499, 1.5195, 12.488667], [9.462605, 0.0, 2.359642], [8.035481, 0.0, 7.882207], [6.616791, -0.0, 13.431838], [3.3445, 1.5195, 2.398562], [1.927629, 1.5195, 7.921733], [12.754967, 1.5195, 13.436764], [1.374309, 0.0, 3.115466], [12.208857, 0.0, 8.637677], [7.431167, 1.5195, 3.084923], [6.00463, 1.5195, 8.599165], [5.037311, -0.0, 4.065453], [3.615671, 0.0, 9.585116], [11.249114, 1.5195, 4.098813], [9.825747, 1.5195, 9.611282], [8.993868, 0.0, 4.934544], [7.564733, -0.0, 10.454894], [2.890735, 1.5195, 4.872104], [13.727097, 1.5195, 10.396189], [7.616201, -0.0, 1.729271], [6.187076, 0.0, 7.239747], [4.785477, 0.0, 12.766009], [1.517347, 1.5195, 1.749413], [12.361475, 1.5195, 7.276522], [10.930492, 1.5195, 12.791235], [3.192344, 0.0, 3.76674], [1.773387, 0.0, 9.289362], [9.325529, 1.5195, 3.779909], [7.896296, 1.5195, 9.300777], [10.901601, 0.0, 1.150004], [9.488021, 0.0, 6.697661], [8.051406, -0.0, 12.220701], [4.750836, 1.5195, 1.148984], [3.321872, 1.5195, 6.656677], [14.161629, 1.5195, 12.180311], [12.253712, 0.0, 4.392898], [10.829278, 0.0, 9.91066], [6.051638, 1.5195, 4.358943], [4.629962, 1.5195, 9.880164], [9.770072, 0.0, 17.168414], [8.333151, 0.0, 22.650066], [3.645926, 1.5195, 17.167767], [14.460151, 1.5195, 22.650066], [13.752376, 0.0, 17.977096], [12.313851, 0.0, 23.455689], [7.625376, 1.5195, 17.977096], [6.185752, 1.5195, 23.456113], [5.185362, 0.0, 18.918726], [16.00315, -0.0, 24.399872], [11.312362, 1.5195, 18.918726], [9.872378, 1.5195, 24.397325], [10.766819, 0.0, 14.155911], [9.327611, 0.0, 19.635892], [7.887582, -0.0, 25.116001], [4.634826, 1.5195, 14.142084], [15.454611, 1.5195, 19.635892], [14.018077, 1.5195, 25.117906], [14.457651, 0.0, 15.092493], [13.014596, 0.0, 20.577523], [11.573114, 0.0, 26.054133], [8.323029, 1.5195, 15.088759], [6.887596, 1.5195, 20.577523], [5.456494, 1.5195, 26.065331], [6.176367, 0.0, 15.901155], [4.740538, 0.0, 21.383875], [15.567251, 0.0, 26.865981], [12.310943, 1.5195, 15.902203], [10.867538, 1.5195, 21.383875], [9.421895, 1.5195, 26.86236], [15.610666, 0.0, 18.26825], [14.17246, -0.0, 23.750321], [9.483666, 1.5195, 18.26825], [8.043439, 1.5195, 23.748932], [12.601643, 0.0, 14.804762], [11.156306, 0.0, 20.286368], [9.715994, -0.0, 25.76644], [6.459369, 1.5195, 14.801613], [5.029306, 1.5195, 20.286368], [15.850499, 1.5195, 25.768832], [6.60668, 0.0, 17.684373], [5.168746, 0.0, 23.164795], [12.735352, 1.5195, 17.685098], [11.295746, 1.5195, 23.164795], [9.341969, 0.0, 15.388209], [7.904942, 0.0, 20.869146], [6.473704, -0.0, 26.360142], [3.219172, 1.5195, 15.385111], [14.031942, 1.5195, 20.869146], [12.590451, 1.5195, 26.347821]]}}, "run_times": ["r²SCAN relaxation of a strained layer in the DFT code (20 atoms): 44 s on 16 vCPUs (AMD EPYC).", "r²SCAN bands and permittivity of a strained layer in the DFT code (20 atoms): 68 s on 16 vCPUs (AMD EPYC).", "r²SCAN, HSE06, dielectric-dependent hybrid and spin–orbit levels of a strained layer in the DFT code (20 atoms): 65 s on 16 vCPUs (AMD EPYC).", "r²SCAN relaxation of a strained layer in the DFT code (20 atoms): 17 s on 16 vCPUs (AMD EPYC).", "r²SCAN bands and permittivity of a strained layer in the DFT code (20 atoms): 202 s on 16 vCPUs (AMD EPYC).", "r²SCAN, HSE06, dielectric-dependent hybrid and spin–orbit levels of a strained layer in the DFT code (20 atoms): 48 s on 16 vCPUs (AMD EPYC).", "r²SCAN relaxation of the superlattice (100 atoms): 105 s on 16 vCPUs (Intel Xeon)."]}